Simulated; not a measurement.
{"defect": "La in place of Hf", "place": "2.3 Å from the electrode's outer plane at interface 1", "stack": "monoclinic HfO₂(010) between Pt(111) electrodes", "series": ["La in place of the oxide's cation, in a stack of monoclinic HfO₂(010) between Pt(111) electrodes, by its depth", "Impurities in place of the oxide's cation at interface 1, in a stack of monoclinic HfO₂(010) between Pt(111) electrodes, by the element", "La in place of the oxide's cation at the interface, for monoclinic HfO₂ between electrodes, by the electrode"], "model": "The clean cell has 248 atoms and an area of 107 Å², with sides of 11.0 and 10.2 Å. It repeats the electrode and the oxide with no vacuum, so it's a shorted capacitor with two interfaces, whose outer planes of metal are 21.2 Å apart. The electrode is 5 atomic planes of fcc Pt(111). It's strained by +2.0% and −2.7% in the plane, to fit the oxide, which has r²SCAN's lattice. The oxide has its exact formula, with no further oxygen for the electrode. From interface 1 to 2, its planes of 8 cations have 8, 16, 16, 16, 16, 16, 16 and 8 O atoms before, between and after them. The learned potential PET-MAD annealed its faces from 2200 K, with springs that kept the electrode whole and the layers from mixing. r²SCAN took the lowest of 3 such stacks, tried 28 local disturbances on it (none of the last round lowered it by over 0.06 eV), and relaxed its atoms and period. It is one model, and a real interface has many structures.", "method": "Plane-wave PAW DFT, with waves that fade out about a cutoff of 510 eV and end at 561, a shifted 2×2×1 k-mesh and 0.2 eV of Gaussian smearing, extrapolated to none. The meta-GGA r²SCAN relaxed all the atoms. The screened hybrid HSE06, the meta-GGA LAK and the GGA PBEsol are single points on its structures. Each functional's last run had a search for lower electronic states, and a free spin unless a note says otherwise. A hybrid gives the oxide the widest gap of these, and is the least suited to the metal. The learned potential PET-MAD relaxed 26 starts at this site. r²SCAN relaxed 4 of the resulting forms. Before r²SCAN's lowest form was chosen, another learned potential relaxed 64 distortions of the best so far, and r²SCAN relaxed 2 of the new forms that it gave. The lattice is the clean stack's. Every formation energy includes r²SCAN's step to a 4×4×1 mesh, which is −0.00 eV. The oxide's band edges are its bulk's in the same functional, lined up by the potential at its inner atoms. The cell is neutral, so any charge on the defect comes from the electrodes, whose Fermi level sets it. Every value is for this cell's 9.4 × 10¹³ defects per cm², with no correction to a lone defect. Inside the oxide that density favours smaller charges, lowers a positive defect's levels and raises a negative one's. No value has vibrations or temperature.", "known_errors": "Against 10 measured barriers for electrons, in stacks with stoichiometric interfaces, HSE06 was 1.34 eV off on average (42% of their size), mostly too low. That failed our check, as it did no better between like cases than predicting no change. Against 8 measured barriers for electrons, in stacks with oxidised interfaces, HSE06 was 0.80 eV off on average (25% of their size), mostly too low. That failed our check, as it did no better between like cases than predicting no change. A defect's shift of the barrier had the measured sign in 9 of 9 cases in HSE06, as a median over sites, though 7 of those medians were under 0.1 eV. No formation energy or size of a shift was checked. Where this model's barriers differ from a real gate's, a defect inside the oxide can take another charge there, and its energy differs by about its charge times that. In r²SCAN, doubling the cell's area (at one k-point) lowered the formation energies of charged defects inside the oxide by 0.07 to 0.21 eV in HfO₂ (four cases, averaging 3.5% of their mean size) and by 0.4 to 0.5 eV in SiO₂ (three, 23%). It moved two in amorphous Al₂O₃ by −0.1 and +0.7 eV, the second of which had rebuilt the small cell's glass, and two at an interface by up to 0.06 eV. A harder search, from other random starts, agreed within 0.02 eV in 22 of 23 sampled cases, and lowered one O vacancy in a glass by 1.4 eV (23%). Both used only PET-MAD. Further starts from another learned potential lowered 5 of 50 cases by over 0.1 eV, by a median of 0.4 eV (19%) and up to 4.8, and the method says whether this case had those. No search annealed, so a lower form can still be missed, above all in a glass.", "notes": ["In r²SCAN O87 has left its site, 1.9 Å from the electrode's outer plane at interface 1, for a place 2.6 Å away and 1.8 Å from the electrode's outer plane at interface 1. O81 also moved by over 1.7 Å. So the values are of the defect together with that rearrangement.", "With a free spin HSE06 makes a false magnet of this electrode (0.34 μB on its average atom), so its values here have no spin.", "With a free spin LAK makes a false magnet of this electrode (0.29 μB on its average atom), so its values here have no spin."], "conventions": "A formation energy exchanges atoms with double hcp La and hcp Hf. A solid element has its r²SCAN structure and no spin, and a hybrid's energy for a metal is a doubtful zero. Edges and peaks count from the Fermi level, and the near atoms' places from the defect, with z rising through the oxide from interface 1 to 2. The barrier runs from the Fermi level to the oxide's conduction edge. The bands' shift fades towards a far electrode because the two are shorted. The barrier's shift follows that of the bands back to the nearer interface, and a positive one raises the electrode's effective work function. A peak is one in the density of Kohn–Sham states on the oxide's atoms near the defect, between −5 and +2.8 eV, and isn't a charge transition level. An orbital of both spins that lay wholly on those atoms would count as two states.", "the_site_in_the_clean_stack_in_r²SCAN": [{"atom": "Hf91", "bonds_angstrom": ["O 2.02", "O 2.05", "O 2.10", "O 2.18", "O 2.21", "O 2.25", "O 2.31"], "bader_charge": 2.66}], "formation_energy_eV": {"HSE06": -0.18, "LAK": 0.53, "r²SCAN": 0.03, "PBEsol": -0.2}, "electron_barrier_of_the_clean_interface_eV": {"HSE06": 2.74, "LAK": 2.38, "r²SCAN": 2.26, "PBEsol": 1.93}, "shift_of_that_barrier_eV": {"HSE06": 0.0, "LAK": -0.02, "r²SCAN": 0.0, "PBEsol": 0.02}, "agreement_of_the_functionals": {"formation_energy": "opposite signs, with a spread of 0.73 eV, or 311% of its mean size", "shift_of_the_barrier": "within 0.02 eV of zero in all, with a spread of 0.04 eV"}, "relaxed_structure": {"r²SCAN": {"bonds_angstrom": {"La249": {"O99": 2.29, "O101": 2.38, "O86": 2.45, "O110": 2.66, "Pt72": 2.93, "O87": 3.13, "Pt71": 3.19, "Pt68": 3.23}}, "new_bonds_between_host_atoms_angstrom": {"Pt67–O87": 2.14, "Pt74–O82": 2.06, "Pt76–O81": 2.01, "O81–Hf90": 2.06, "O87–Hf92": 2.21}, "broken_bonds_angstrom": {"Pt68–O87": 3.61, "Pt71–O82": 3.03, "Pt72–O81": 3.24, "Pt76–Hf93": 3.54}, "largest_move_of_a_host_atom_angstrom": {"within 5 Å": 2.61, "beyond": 0.31}, "near_atoms_angstrom": {"La249": [0.0, 0.0, 0.0], "O99": [-1.65, -0.37, 1.55], "O101": [1.11, 1.36, 1.61], "O86": [1.9, -1.52, -0.34], "O110": [0.8, -1.51, 2.04], "Pt72": [1.04, 0.88, -2.59], "O87": [-2.37, -1.98, -0.51], "Pt71": [-0.39, -1.56, -2.76], "Pt68": [-1.65, 0.83, -2.65], "Hf94": [1.25, -3.13, 0.88], "O106": [-1.37, 2.58, 2.0], "O81": [3.46, 0.62, -0.45], "Hf95": [-3.45, -0.82, 0.77], "Hf116": [-1.2, -1.83, 2.93], "Hf93": [2.84, 2.18, 0.71], "O82": [0.03, -3.62, -0.59], "Pt75": [2.31, -1.63, -2.44]}}}, "other_minima_without_the_electronic_search": {"r²SCAN": [{"eV_higher": 0.26, "bonded_to": "six O and two Pt"}, {"eV_higher": 0.51, "bonded_to": "six O and two Pt"}, {"eV_higher": 1.2, "bonded_to": "six O and one Pt"}, {"eV_higher": 1.31, "bonded_to": "eight O"}]}, "electrons": {"HSE06": {"oxide_edges_nearest_the_defect_in_the_clean_stack_eV": {"valence": -2.94, "conduction": 2.74}, "those_edges_as_the_layer_of_defects_shifts_them_eV": {"valence": -2.85, "conduction": 2.84}, "peaks_that_it_adds_in_that_gap": "none found", "bader_electrons_gained_by_the_electrode": -0.54, "bader_charges": {"La249": 2.09, "O99": -1.33, "O101": -1.4, "O86": -1.26, "O110": -1.38, "Pt72": -0.25, "O87": -1.24}, "their_changes_from_the_clean_stack": {"O99": -0.02, "O101": -0.03, "O86": -0.01, "O110": 0.0, "Pt72": -0.46, "O87": -0.08}, "shift_of_the_oxide's_bands_eV_by_distance_from_that_interface": {"5 Å": 0.09, "8 Å": 0.01, "11 Å": 0.04, "14 Å": 0.06, "17 Å": 0.06}}, "LAK": {"oxide_edges_nearest_the_defect_in_the_clean_stack_eV": {"valence": -2.42, "conduction": 2.38}, "those_edges_as_the_layer_of_defects_shifts_them_eV": {"valence": -2.34, "conduction": 2.47}, "peaks_that_it_adds_in_that_gap": "none found", "bader_electrons_gained_by_the_electrode": -0.56, "bader_charges": {"La249": 2.06, "O99": -1.33, "O101": -1.4, "O86": -1.27, "O110": -1.38, "Pt72": -0.24, "O87": -1.26}, "their_changes_from_the_clean_stack": {"O99": -0.01, "O101": -0.02, "O86": -0.01, "O110": 0.01, "Pt72": -0.46, "O87": -0.07}, "shift_of_the_oxide's_bands_eV_by_distance_from_that_interface": {"5 Å": 0.08, "8 Å": 0.0, "11 Å": 0.03, "14 Å": 0.05, "17 Å": 0.05}}, "r²SCAN": {"oxide_edges_nearest_the_defect_in_the_clean_stack_eV": {"valence": -2.33, "conduction": 2.26}, "those_edges_as_the_layer_of_defects_shifts_them_eV": {"valence": -2.23, "conduction": 2.35}, "peaks_that_it_adds_in_that_gap": "none found", "bader_electrons_gained_by_the_electrode": -0.53, "bader_charges": {"La249": 2.04, "O99": -1.31, "O101": -1.38, "O86": -1.24, "O110": -1.36, "Pt72": -0.25, "O87": -1.22}, "their_changes_from_the_clean_stack": {"O99": -0.01, "O101": -0.02, "O86": -0.01, "O110": 0.01, "Pt72": -0.45, "O87": -0.08}, "spin_on_the_near_atoms_muB": 0.0, "shift_of_the_oxide's_bands_eV_by_distance_from_that_interface": {"5 Å": 0.09, "8 Å": 0.01, "11 Å": 0.03, "14 Å": 0.05, "17 Å": 0.05}}, "PBEsol": {"oxide_edges_nearest_the_defect_in_the_clean_stack_eV": {"valence": -2.05, "conduction": 1.92}, "those_edges_as_the_layer_of_defects_shifts_them_eV": {"valence": -1.96, "conduction": 2.02}, "peaks_that_it_adds_in_that_gap": "none found", "bader_electrons_gained_by_the_electrode": -0.49, "bader_charges": {"La249": 1.95, "O99": -1.25, "O101": -1.32, "O86": -1.18, "O110": -1.3, "Pt72": -0.24, "O87": -1.16}, "their_changes_from_the_clean_stack": {"O99": -0.01, "O101": -0.02, "O86": -0.01, "O110": 0.0, "Pt72": -0.42, "O87": -0.07}, "spin_on_the_near_atoms_muB": 0.0, "shift_of_the_oxide's_bands_eV_by_distance_from_that_interface": {"5 Å": 0.09, "8 Å": 0.02, "11 Å": 0.04, "14 Å": 0.05, "17 Å": 0.05}}}, "run_times": ["search of the defect's forms with the learned potential PET-MAD (248 atoms): 464 s on 16 vCPUs (AMD EPYC).", "relaxation with r²SCAN, 7 runs (248 atoms): 144 to 1,301 s each on 16 vCPUs (AMD EPYC, AMD EPYC 9755, Intel Xeon 6975P-C).", "single point with r²SCAN, 4 runs (248 atoms): 320 to 2,341 s each on 32 vCPUs (AMD EPYC, AMD EPYC 9755, Intel Xeon).", "relaxations with a learned potential, and not DFT (248 atoms): 12 s on one shared H100.", "relaxation with r²SCAN (248 atoms): 24 s on one H100.", "single point with HSE06, 2 runs (248 atoms): 98 to 614 s each on one H200.", "single point with HSE06 (248 atoms): 3,382 s on 60 vCPUs (AMD EPYC).", "single point with LAK (248 atoms): 2,996 s on 32 vCPUs (AMD EPYC).", "single point with LAK, 2 runs (248 atoms): 590 to 1,410 s each on 16 vCPUs (AMD EPYC, AMD EPYC 9755).", "single point with PBEsol, 2 runs (248 atoms): 451 to 1,998 s each on 32 vCPUs (AMD EPYC, AMD EPYC 9755)."]}